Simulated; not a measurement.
{"formula": "CoRh3Ir4", "space_group": "C2/m", "property": "electric field gradients and quadrupole couplings", "method": {"name": "r²SCAN", "program": "dft", "known_error": "These runs use the DFT code's usual PAW data, as the ground state did."}, "notes": ["The gradients are for atoms at rest. Vzz is the tensor's principal value of largest size. A coupling is the size of eQVzz/h, for the isotope's tabulated quadrupole moment Q (Stone, IAEA, INDC(NDS)-0833, 2021). A site's number counts its element's sites in the structure's order.", "Spin–orbit coupling is left out, which can move the gradients at and beside Ir. In our tests it moved some heavy elements' by next to nothing, and Bi's in Bi₂Se₃ by over half.", "The gradients are those of the magnetic state, whose order, uneven filling of the orbitals or slight distortion can give a site a gradient or an asymmetry that the structure's symmetry forbids. Where it makes a site's atoms differ, the largest is given. An NQR line leaves out the hyperfine field of that order, which would split it.", "The remaining notes are on the crystal's structure and ground state.", "r²SCAN puts the magnetic metals Cr, Fe and Co too low in energy beside many of their compounds, so one that has been made can seem unstable, most of all where that element is among its competing phases.", "r²SCAN can give a metal moments that are too large, or that the real one lacks, and can choose the wrong order."], "caution": "Some of these results are doubtful; see the notes after them.", "structure": {"cell": {"a": 17.572, "b": 2.691, "c": 4.653, "beta": 94.96}, "sites": [["Co", "2a", 0, 0, 0], ["Rh", "2d", 0, 0.5, 0.5], ["Rh", "4i", 0.2494, 0, 0.7497], ["Ir", "4i", 0.1236, 0, 0.3728], ["Ir", "4i", 0.3775, 0, 0.1233]], "relaxed_in": "r²SCAN", "starting_structure": "a calculated one from the Alexandria database"}, "values": {"sites": {"Co": {"Vzz_1e21_V_per_m2": -4.48, "asymmetry": 0.52, "isotope": "59Co", "quadrupole_coupling_size_MHz": 45.5, "highest_NQR_line_MHz": 9.48}, "Rh1": {"Vzz_1e21_V_per_m2": 2.35, "asymmetry": 0.83}, "Rh2": {"Vzz_1e21_V_per_m2": null}, "Ir1": {"Vzz_1e21_V_per_m2": 3.88, "asymmetry": 0.87, "Vzz_axis": "at 30° to its shortest bond (to Co)", "isotope": "191Ir", "quadrupole_coupling_size_MHz": 76.5, "highest_NQR_line_MHz": 42.8}, "Ir2": {"Vzz_1e21_V_per_m2": 3.9, "asymmetry": 0.87, "Vzz_axis": "at 31° to its shortest bond (to Co)", "isotope": "191Ir", "quadrupole_coupling_size_MHz": 77.0, "highest_NQR_line_MHz": 43.1}}}, "ground_state": {"method": "r²SCAN", "program": "dft", "energy_above_hull_meV_per_atom": 20, "magnetic_order": "antiferromagnetic"}, "notes_on_the_results": {"notes": ["In 10²¹ V/m², Vzz comes out as −0.23 (asymmetry 0.26) at Rh2. That isn't given as a value, since it changes much with the k-points.", "At Ir1, a coarser mesh of k-points changes the gradient by 12%.", "At Ir2, a coarser mesh of k-points changes the gradient by 11%.", "By Löwdin's projections in the DFT code, Ir1's d orbitals hold 7.86 electrons, and dxy + dx²−y² − (dxz + dyz)/2 − dz² is −0.08, with z along the axis of Vzz; Ir2's d orbitals hold 7.89 electrons, and dxy + dx²−y² − (dxz + dyz)/2 − dz² is −0.12, with z along the axis of Vzz. These counts move charge from anions to cations, so they compare only between sites with like neighbours, and to about 0.03 electron. A positive imbalance makes Vzz more positive, but uneven p orbitals, which aren't counted, often outweigh it.", "The gradient at Ir1 and Ir2 is less sure than the known error says.", "At Co and Rh1, a coarser mesh of k-points may change the gradient by up to a quarter, or by 0.04 × 10²¹ V/m² where it is small.", "Where the asymmetry is near 1, Vzz's sign and axis say little."]}, "run_times": {"this_property": ["r²SCAN single point with electric field gradients (16 atoms, 1,080 k-points, spin-polarised): 9.1 min on 16 vCPUs (Intel Xeon).", "r²SCAN single point with electric field gradients on a coarser k-mesh as a check (16 atoms, 480 k-points, spin-polarised): 2.0 min on 16 vCPUs (Intel Xeon).", "r²SCAN single point (16 atoms, 480 k-points, spin-polarised): 52 s on 16 vCPUs (AMD EPYC).", "Together these used 3.2 vCPU-hours."]}}